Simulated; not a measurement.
{"formula": "HfNbIr6", "space_group": "P4/mmm", "property": "optical response and colour of a metal", "method": {"name": "r²SCAN", "program": "dft", "known_error": "In our tests on 21 metals, its reflectance near 633 nm missed the measured one by 4 percentage points in the median, but by 19 to 28 in copper, TiN and AuAl₂, and in an earlier test by 38 in VN."}, "notes": ["The spectrum is that of independent particles, without local fields or spin–orbit coupling. The free electrons' damping isn't calculated, but taken as 0.1 eV. The transitions between bands are smeared by 0.1 eV, and their lifetimes, which would smooth peaks and dips, are left out.", "A reflectance is a flat surface's at normal incidence, and the colour is that of its mirror reflection in daylight. They and ε are means over polarisations. The film is free-standing and has that mean ε, and the sunlight is AM1.5G. The sphere is far smaller than the wavelength, and a value for a range is a mean over photon energy. The dip is the lowest clear local minimum from 390 to 750 nm, and its place is only rough.", "The lowest plasmon is taken as the first energy at which ε₁ rises through zero with an ε₂ under 2, or under 5 if that zero is sharp. The strongest peak of energy loss can lie far higher. Over 8 eV ε₁ often grazes zero, so the plasmon can be many eV wide, and another zero could have counted. Its energy hasn't been tested against measurement."], "structure": {"cell": {"a": 5.547, "c": 3.915}, "sites": [["Hf", "1a", 0, 0, 0], ["Nb", "1c", 0.5, 0.5, 0], ["Ir", "2f", 0, 0.5, 0], ["Ir", "4k", 0.2544, 0.2544, 0.5]], "relaxed_in": "r²SCAN", "starting_structure": "a calculated one from the Alexandria database"}, "values": {"unscreened_plasma_energy_of_free_electrons_eV": 5.58, "polarisation_of_plasmon_and_onset": "none, as they are those of the mean ε", "lowest_plasmon_eV": 14.04, "interband_onset_eV": null, "reflectance_percent": {"450 nm": 61, "550 nm": 57, "633 nm": 53, "650 nm": 52}, "permittivity_at_633_nm": {"ε1": 18, "ε2": 25}, "dip_in_reflectance": {"wavelength_nm": 740, "reflectance_percent": 49}, "interband_ε2": {"0.5 eV": 32, "0.75 eV": 26, "1 eV": 30, "1.25 eV": 38, "1.5 eV": 23, "2 eV": 25, "3 eV": 29, "5 eV": 13}, "colour_CIELAB": {"L*": 80, "a*": -2, "b*": -4, "C*": 5}, "sunlight_absorbed_by_an_opaque_piece_percent": 41, "daylight_through_a_10_nm_film_percent": 13, "width_of_hyperbolic_range_eV": 0.0, "absorption_of_a_small_sphere_in_water_um2_per_um3": {"400 to 700 nm": 6.7, "700 to 1350 nm": 4.4}, "mean_interband_ε2_from_800_to_2500_nm": 30}, "ground_state": {"method": "r²SCAN", "program": "dft", "energy_above_hull_meV_per_atom": 0, "magnetic_order": "none"}, "notes_on_the_results": {"notes": ["The mean ε₁ first rises through zero at 0.91 eV, but with an ε₂ of 30 that is too damped to count as a plasmon. The lowest zero that is sharp, or has little loss, is the plasmon at 14.04 eV.", "Up to 8 eV, the mean ε₂ of the transitions between bands has local peaks of 42 at 1.2 eV and 37 at 2.6 eV. It is already over 1 at 0.3 eV, the lowest energy that is looked at, so no onset is given. A clear window, in which it stays under 1 just above the plasmon, is looked for only where the plasmon lies under 5 eV.", "Between 0.5 and 5 eV, a small sphere of it in water absorbs with its most prominent peak at 1.57 eV, where its cross-section for each volume is 6.5 μm² per μm³ and ε is 4.0 + 22i for the polarisation that absorbs most. By 5 eV that cross-section has risen further, to 36. The sphere's plasmon needs ε₁ near −3.5 and a small ε₂.", "From 2.86 eV to 3.05 eV, ε₁ is negative for one polarisation and positive for another, and that is the widest of several such stretches. But to count as hyperbolic it has to be larger in size than ε₂ in both, and no such range is 0.05 eV wide. Within that stretch it comes nearest at 2.97 eV, where ε is −1.2 + 29i across c and 1.3 + 32i along c."]}, "run_times": {"this_property": ["r²SCAN single point with independent-particle optics (8 atoms, 504 k-points, 252-point k-mesh for the optics, 151 bands, k·p interpolation between the k-points): 2.0 min on 4 vCPUs (AMD EPYC)."]}}